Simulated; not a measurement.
{"material": "Cmc2₁ Si₂N₂O(110) on P6₃/mmc Ru(0001)", "what": "A dielectric film's permittivity, and the inverse capacitance of its ideal interface, calculated in r²SCAN+rVV10", "check_against_measurements": "The interface capacitance from this method failed its check against measurements, so it is only an ideal, abrupt interface's and shouldn't be taken for a real device's. On six measured capacitors it did worse than guessing, being about 60 m²/F too low for two of amorphous Al₂O₃, for which sapphire stood in, and from 7 too low to 9 too high for the others. The permittivities were far better than guessing, but also missed the bars that were set beforehand: the static one through a few crystals with soft modes, and the electronic one narrowly.", "cell": {"method": "Both lattices are from r²SCAN+rVV10 in VASP, and the electrode is strained to fit the film. This is the pair's smallest fit, whose faces needn't be those that would grow. The learned potential PET-MAD, with D3's dispersion, relaxed 32 placings and chose the endings and how the two lie. r²SCAN+rVV10 in our DFT code then relaxed the stack to 0.01 eV/Å, within any symmetry that it nearly had, and with the electrode's last 3 Å held where that potential left it. The DFT runs have no spin. It wasn't searched for unstable modes, and nothing tests whether the two would react.", "film": {"bulk_lattice_lengths_A": [8.874, 5.489, 4.849], "atoms": 50, "thickness_between_outer_atoms_A": 21.8, "plane_at_the_interface_before_relaxing": "1 Si and 1 N"}, "electrode": {"bulk_lattice_lengths_A": [2.699, 2.699, 4.267], "atoms": 24, "thickness_between_outer_atoms_A": 10.6, "plane_at_the_interface_before_relaxing": "4 Ru", "strain_in_the_plane": "+3.7% and −3.4%"}, "shortest_distance_across": "2.22 Å, from the electrode's Ru to the film's N"}, "definitions": "The permittivity is along the film's normal. For a film of thickness t, 1/C per area is t/(ε ε₀) plus this one interface's inverse capacitance, and a capacitor's other interface adds its own. t counts from where the film would begin if all its atoms had the density of its middle, and each Å by which that plane is moved into the film adds 11.29/ε m²/F. A negative value only means that the film acts thinner than t. The added oxide thickness is the same quantity in Å of SiO₂. The electrode's imperfect screening is included. A small part of that, the Fermi level's rise within its bands, was worked out from its levels outside the program. Here t counts from 1.13 Å above the electrode's highest atom. Our DFT code's own output counts t from the input's dielectric_boundary, midway between the two sides, and lacks that small part, so it prints another value.", "with_relaxed_ions": {"method": "r²SCAN+rVV10, on 6×5 k-points with 0.15 eV of Gaussian smearing. A charged sheet over the film draws in 3×10¹² electrons per cm², and the values come from a straight line through the potential's change in the film. The ions relax in its field, at 0 K, with the film free along its normal and in shear but clamped in its plane. Constant forces cancel those that the first relaxation left.", "program": "Our DFT code (PAW, 500 eV)", "known_error": "The permittivity was a median of 4% from measurements at room temperature, on 39 crystals, but four of the five measured above 30 came out 18 to 110% too high. The inverse capacitance failed its check, and in trials on about 40 stacks a thicker film, a tighter relaxation or an electrode's finer k-mesh moved it by up to 0.8 m²/F, but for one that then fell into another structure.", "errors_from_the_lines_bend_and_any_leak_alone": {"permittivity": 0.01, "inverse_capacitance_m2_per_F": 0.05}, "static_permittivity": 5.93, "inverse_interface_capacitance_m2_per_F": -1.3, "added_oxide_thickness_A": -0.5}, "with_frozen_ions": {"method": "r²SCAN+rVV10, on 6×5 k-points with 0.15 eV of Gaussian smearing. A charged sheet over the film draws in 3×10¹² electrons per cm², and the values come from a straight line through the potential's change in the film. The ions are frozen.", "program": "Our DFT code (PAW, 500 eV)", "known_error": "The permittivity was 5% too high on average, against 36 measured crystals. This inverse capacitance wasn't compared with measurements. A k-mesh twice as fine moved it by up to 0.3 m²/F on ten electrodes. VASP repeated it within 0.5 on five of the six stacks that had a value in both codes.", "errors_from_the_lines_bend_and_any_leak_alone": {"permittivity": 0.005, "inverse_capacitance_m2_per_F": 0.06}, "electronic_permittivity": 3.2, "inverse_interface_capacitance_m2_per_F": -2.0, "added_oxide_thickness_A": -0.7}, "bulk_crystal": {"method": "The dielectric response of the film's bulk crystal in r²SCAN+rVV10, along the film's normal, at 0 K and in a fixed cell", "program": "our DFT code", "known_error": "Against measurements, the electronic value was 5% too high on average (41 crystals). The static one was a median of 5% off (43), but up to 60% too high where a mode is soft, and over three times too high in rutile.", "pressure_at_this_lattice_GPa": -0.4, "static_permittivity": 5.92, "electronic_permittivity": 3.2}, "structure": {"about": "As relaxed above. The first 50 atoms are the film's.", "cell_in_the_plane_A": [[4.849, 0.0], [0.0, 5.217]], "symbols": "N Si O N Si Si N O Si N N Si O N Si Si N O Si N N Si O N Si Si N O Si N N Si O N Si Si N O Si N N Si O N Si Si N O Si N Ru Ru Ru Ru Ru Ru Ru Ru Ru Ru Ru Ru Ru Ru Ru Ru Ru Ru Ru Ru Ru Ru Ru Ru", "positions_A": "0.76 5.21 40.21; 2.27 0.35 39.80; 2.85 1.83 39.69; 3.21 4.40 39.07; 0.06 4.63 38.81; 2.46 2.95 38.54; 0.78 3.12 38.25; 0.24 0.49 37.57; 4.88 2.04 37.13; 3.20 2.44 37.07; 0.77 2.24 35.59; 2.45 2.62 35.52; 2.72 4.13 35.01; 3.20 1.52 34.42; 4.88 1.74 34.11; 2.45 5.28 33.89; 0.78 0.28 33.57; 0.29 2.88 32.99; 4.88 4.40 32.47; 3.20 4.78 32.41; 0.78 4.57 30.93; 2.45 4.95 30.87; 2.72 1.25 30.35; 3.20 3.85 29.77; 4.88 4.07 29.45; 2.45 2.39 29.22; 0.77 2.62 28.91; 0.29 5.22 28.33; 4.88 1.52 27.81; 3.20 1.90 27.75; 0.77 1.68 26.27; 2.45 2.06 26.21; 2.72 3.58 25.69; 3.20 0.96 25.10; 4.88 1.19 24.79; 2.45 4.72 24.56; 0.77 4.95 24.26; 0.30 2.33 23.67; 4.87 3.85 23.16; 3.20 4.22 23.09; 0.77 4.03 21.61; 2.46 4.37 21.54; 2.76 0.65 21.00; 3.20 3.26 20.44; 0.03 3.47 20.16; 2.45 1.80 19.88; 0.76 1.99 19.70; 0.34 4.58 18.98; 0.03 0.95 18.51; 3.20 1.34 18.40; 4.59 0.14 6.00; 0.60 1.44 8.06; 4.62 0.14 10.19; 0.62 1.45 12.34; 4.62 0.12 14.44; 0.65 1.44 16.35; 4.59 2.75 6.00; 0.60 4.05 8.06; 4.62 2.75 10.19; 0.62 4.05 12.31; 4.62 2.78 14.43; 0.60 4.05 16.54; 2.17 1.44 6.00; 3.03 2.75 8.06; 2.21 1.44 10.18; 3.03 2.76 12.32; 2.27 1.44 14.42; 3.07 2.68 16.56; 2.17 4.05 6.00; 3.03 0.14 8.06; 2.20 4.05 10.18; 3.03 0.12 12.32; 2.20 4.04 14.50; 3.01 0.16 16.53"}, "run_times": ["structure search with the learned potential PET-MAD and D3 (74 atoms): 251 s on 16 vCPUs (AMD EPYC).", "r²SCAN+rVV10 relaxation of the stack in our DFT code (74 atoms): 240 s on 16 vCPUs (AMD EPYC).", "r²SCAN+rVV10 gating of the stack with frozen ions in our DFT code (74 atoms): 328 s on 16 vCPUs (AMD EPYC).", "r²SCAN+rVV10 gating of the stack with relaxed ions in our DFT code (74 atoms): 686 s on 32 vCPUs (AMD EPYC).", "r²SCAN+rVV10 dielectric response of the bulk crystal in our DFT code (10 atoms): 39 s on 16 vCPUs (AMD EPYC)."]}